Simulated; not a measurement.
{"formula": "Ge3TeSe2", "space_group": "P3m1", "property": "Seebeck coefficient against doping and temperature", "of": {"carriers": "electrons"}, "method": {"name": "Boltzmann equation at a constant relaxation time, on HSE06's bands with spin–orbit coupling, as our own script fitted them to its levels and r²SCAN's", "program": "The DFT code and BoltzTraP2 26.3.1", "known_error": "In our tests on 16 doped crystals with gaps under 1 eV in r²SCAN, it missed 66 measured coefficients by 20 μV/K in the median, and nine in ten by under 70. Our checks add no k-points between the lines that a note describes, so a value can occasionally be off by several times what they show, above all where many bands cross near an edge, as in a supercell."}, "notes": ["The undoped values hang on the gap, and the coefficient above all on the assumption that electrons and holes have the same relaxation time. At 300 K they hold only for a perfect crystal, since a real one's defects can outnumber so few carriers.", "Each mass is that of one parabolic band with as many electrons and the same conductivity or Seebeck coefficient. Those are of the electrons alone, and count the undoped crystal's own among them.", "The values without an axis are for grains of all orientations side by side.", "While one sign of carrier conducts, the coefficient depends on how the relaxation time changes with energy, and not on its length. The second set of values has scattering in proportion to the density of states, which in doped crystals missed measurements by more, nearly always falling short, and sometimes had the wrong sign.", "Doping only moves the Fermi level in the static crystal's bands, which is crude at 10²¹ per cm³. Phonon drag and polarons are left out, and whether the crystal can be so doped or so heated isn't calculated.", "The remaining notes are on the crystal's structure and ground state.", "Without spin–orbit coupling, a narrow gap in r²SCAN+rVV10 of a compound of Sb, Te, Hg or Tl can be too wide as well as too narrow.", "With spin–orbit coupling a gap in r²SCAN+rVV10 is usually too narrow, so it needn't be nearer the real one than the gap without."], "values": {"net_doping_per_cm3": [1e+18, 1e+19, 1e+20, 1e+21], "seebeck_coefficient_microvolt_per_K": {"300 K": [-423, -228, -70, -40], "600 K": [-470, -315, -144, -78], "900 K": [-171, -347, -210, -112]}, "seebeck_coefficient_with_scattering_by_density_of_states_microvolt_per_K": {"300 K": [-385, -190, -29, 9], "600 K": [-432, -257, -79, 2], "900 K": [-225, -283, -122, -13]}, "seebeck_coefficient_by_axis_microvolt_per_K": {"a": {"300 K": [-431, -236, -80, -46], "600 K": [-454, -329, -158, -87], "900 K": [-70, -344, -227, -122]}, "c": {"300 K": [-417, -221, -61, -29], "600 K": [-486, -301, -128, -62], "900 K": [-342, -351, -189, null]}}, "conductivity_over_relaxation_time_1e18_per_ohm_m_s": {"300 K": [0.14, 1.4, 13, 100], "600 K": [0.14, 1.3, 12, 100], "900 K": [0.54, 1.3, 11, 95]}, "conductivity_over_relaxation_time_by_axis_1e18_per_ohm_m_s": {"a": {"300 K": [0.094, 0.97, 10, 98], "600 K": [0.11, 0.98, 9.7, 96], "900 K": [0.51, 1.1, 9.6, 93]}, "c": {"300 K": [0.23, 2.3, 19, 110], "600 K": [0.22, 2.0, 17, 110], "900 K": [0.6, 1.8, 15, 100]}}, "undoped_seebeck_coefficient_microvolt_per_K": {"300 K": -172, "600 K": -126, "900 K": -95}, "undoped_seebeck_coefficient_with_scattering_by_density_of_states_microvolt_per_K": {"300 K": -485, "600 K": -270, "900 K": -179}, "undoped_seebeck_coefficient_by_axis_microvolt_per_K": {"a": {"300 K": 224, "600 K": 66, "900 K": 15}, "c": {"300 K": -888, "600 K": -481, "900 K": -309}}, "undoped_conductivity_over_relaxation_time_1e18_per_ohm_m_s": {"300 K": 9.3e-05, "600 K": 0.049, "900 K": 0.51}, "undoped_conductivity_over_relaxation_time_by_axis_1e18_per_ohm_m_s": {"a": {"300 K": 8.9e-05, "600 K": 0.047, "900 K": 0.5}, "c": {"300 K": 9.9e-05, "600 K": 0.051, "900 K": 0.52}}, "undoped_carriers_of_each_sign_per_cm3": {"300 K": 390000000000000.0, "600 K": 2.2e+17, "900 K": 2.5e+18}, "fermi_level_above_the_conduction_band_bottom_eV": {"300 K": [-0.06, 0.0, 0.13, 0.44], "600 K": [-0.18, -0.06, 0.11, 0.42], "900 K": [-0.24, -0.14, 0.06, 0.39]}, "conductivity_mass_in_electron_masses": {"300 K": [0.2, 0.2, 0.21, 0.27], "600 K": [0.21, 0.21, 0.23, 0.28], "900 K": [0.23, 0.23, 0.25, 0.3]}, "seebeck_mass_in_electron_masses": {"300 K": [0.58, 0.57, 0.52, 1.3], "600 K": [0.57, 0.57, 0.62, 1.4], "900 K": [0.68, 0.68, 0.76, 1.4]}, "highest_power_factor_over_relaxation_time_1e10_W_per_m_K2_s": {"300 K": 16, "600 K": 61, "900 K": 120}, "doping_at_that_power_factor_per_cm3": {"300 K": 1e+21, "600 K": 1e+21, "900 K": 1e+21}, "seebeck_coefficient_at_that_power_factor_microvolt_per_K": {"300 K": -40, "600 K": -78, "900 K": -112}, "with_a_coefficient_of_at_least_100_microvolt_per_K": {"highest_power_factor_over_relaxation_time_1e10_W_per_m_K2_s": {"300 K": 8.7, "600 K": 35}, "doping_at_that_power_factor_per_cm3": {"300 K": 3e+19, "600 K": 3e+20}, "seebeck_coefficient_at_that_power_factor_microvolt_per_K": {"300 K": -146, "600 K": -101}}, "gap_of_these_bands_eV": 0.55}, "structure": {"cell": {"a": 4.007, "c": 10.456}, "sites": [["Ge", "1a", 0, 0, 0], ["Ge", "1b", "1/3", "2/3", 0.323], ["Ge", "1c", "2/3", "1/3", 0.6801], ["Te", "1a", 0, 0, 0.4702], ["Se", "1b", "1/3", "2/3", 0.8038], ["Se", "1c", "2/3", "1/3", 0.1246]], "relaxed_in": "r²SCAN+rVV10", "starting_structure": "a calculated one from the Open Quantum Materials Database"}, "ground_state": {"method": "r²SCAN+rVV10", "program": "dft", "energy_above_hull_meV_per_atom": 55, "magnetic_order": "none"}, "notes_on_the_results": {"notes": ["The bands are r²SCAN's, corrected by a fit to HSE06's own levels at 39 k-points. Near the edges the fit misses a point that is left out of it by about 6 meV, on average.", "The bands have a gap of 0.55 eV, against a gap of 0.44 eV in r²SCAN with spin–orbit coupling. HSE06 was made self-consistent on a thin k-mesh, which can widen a narrow gap by about 0.05 eV.", "Within 0.3 eV of their bottom, the conduction bands have minima at L (3 valleys). Valleys with a barrier of under 15 meV between them count as one. Where two bands cross, the interpolation can make the crossing look like a valley.", "The sums count the calculated bands' states within 1.2 eV of the band edges, with BoltzTraP2's limit on the Fermi function's argument (fd._FD_XMAX) set to 60. For the second set, our script finds the mean squared velocity at each energy in bins of 0.005 meV, on up to eight randomly shifted k-meshes.", "BoltzTraP2 interpolated the bands from 1,691 k-points that symmetry leaves distinct, and misses further points near the edges by about 2 meV. The crystal's lattice planes lie up to 10.5 Å apart, so each k-point near a band edge was put on a line of 12 across the zone, at right angles to those planes. As a check, the sums were repeated with lines of half as many, and with a Fourier series that is smoother from one line to the next, each time with other random shifts. That changes the given tables of Seebeck coefficients and conductivities by 5% or less, with a coefficient's size taken as at least 86 μV/K and at most 500. Any that it changes by over 5%, or doesn't give, is null, as is an axis's coefficient wherever its conductivity is. So is any mass or power factor that rests on one, or itself changes by over 10%, or whose best doping isn't settled.", "The undoped crystal's own electrons and holes change the coefficient by 10 μV/K or more up to 10¹⁸ per cm³ at 600 K and up to 10¹⁹ at 900 K, and the second set's often at heavier doping and lower temperature too. Those values hang on the gap, and on giving electrons and holes the same relaxation time.", "The highest power factor is sought among the dopings of 10¹⁷ to 10²¹ per cm³ that give the coefficient the carriers' own sign, and leave the Fermi level within 0.5 eV of the gap. At 300, 600 and 900 K it is still rising at one of those limits. At 300 and 600 K its coefficient is under 100 μV/K in size, so the carriers' own conduction of heat would leave a poor thermoelectric."]}, "run_times": {"this_property": ["r²SCAN single point, 2 runs (6 atoms): 5 s (72 k-points) and 8 s (243 k-points) on 4 vCPUs.", "r²SCAN single point with band energies (6 atoms, 192 k-points, bands at 124 k-points): 11 s on 16 vCPUs (Intel Xeon).", "r²SCAN single point with band energies, 2 runs (6 atoms, 192 k-points): 6 s (bands at 15 k-points) and 14 s (bands at 39 k-points) on 4 vCPUs.", "r²SCAN+SOC single point with band energies, 7 runs (6 atoms, 144 k-points): from 10 s (bands at 31 k-points) to 25 s (bands at 130 k-points) on 16 vCPUs (AMD EPYC), summing to 2.3 min.", "r²SCAN+SOC single point with band energies, 3 runs (6 atoms, 144 k-points): from 15 s (bands at 7 k-points) to 16 s (bands at 10 k-points) on 4 vCPUs (AMD EPYC), summing to 46 s.", "Gaussian-process model of a hybrid's correction to the bands, 3 runs: 3 to 4 s each on 4 vCPUs (AMD EPYC), summing to 10 s.", "HSE06+SOC single point with band energies, 2 runs (6 atoms, 36 k-points, light settings): 1.7 min (bands at 18 k-points) and 2.5 min (bands at 14 k-points) on 16 vCPUs (AMD EPYC).", "r²SCAN+SOC single point with band energies, 8 runs (6 atoms, 144 k-points, bands at 134 k-points): 43 to 62 s each on 16 vCPUs (Intel Xeon), summing to 6.5 min.", "BoltzTraP2, band interpolation and Boltzmann transport, 3 runs (6 atoms, 12 bands): from 36 s (1,691 irreducible k-points) to 63 s (1,526 irreducible k-points) on 4 vCPUs (AMD EPYC), summing to 2.6 min.", "BoltzTraP2, band interpolation and search for valleys (6 atoms, 12 bands, 625 irreducible k-points): 24 s on 4 vCPUs (AMD EPYC).", "Together these used 3.8 vCPU-hours."]}}